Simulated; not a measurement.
{"formula": "ZnNiPtO4", "space_group": "Imma", "property": "lattice thermal conductivity", "of": {"temperature_K": 300}, "method": {"name": "the phonons' Boltzmann equation with three-phonon, four-phonon and isotope scattering but none by spins, and wave-like tunnelling between branches, on forces from r²SCAN+U", "program": "The DFT code, phono3py 4.13 and FourPhonon 1.3, with our own scripts for the force constants", "known_error": "In our test of r²SCAN near 300 K on 44 crystals that are bonded in three dimensions, it lay typically 13% above single crystals' measured values and 50% above polycrystals', and one in ten was off by a factor of 2. None of those was a metal or a magnet, or held hydrogen."}, "notes": ["Ni and Pt are ordered here on sites with like surroundings, over which a real sample may mix them at random. The conductivity is the ordered model's. Scattering by disorder is left out, so the disordered alloy's may be several times lower, above all where it mixes unlike masses.", "The conductivity is a mean over directions, for the perfect lattice as it is at 0 K, whether or not that survives to this temperature.", "The force constants were fitted to the forces in 50 randomly displaced supercells, with Born charges found by perturbation theory with PBEsol+U, on the crystal as relaxed in that, with a U of 6.2 eV on Ni.", "The forces are those of the antiferromagnetic state that was calculated, at 0 K. Heat that the spins carry is left out, and so is their scattering of phonons. That scattering would lower the lattice's part, above all where the spins are disordered. In our test at 300 K, MnF₂, MnO and MnTe, and NiO and Fe₂O₃ with a U, came out at 0.7 to 1.4 times their measured conductivities, but Cr₂O₃ at 3.4 times.", "The strongest bonds set the cubic forces' share, which says little of a loosely held atom.", "The carriers' medians are weighted by the heat that each mode carries, and that of the free path needn't be the product of the other two. These medians follow whichever modes still carry the heat, so more scattering can raise them.", "Branches are counted from the lowest at each wavevector.", "The phonons' mesh has 630 wavevectors, and a listed mode's share of the heat is that of all its equivalent wavevectors together. The modes nearest Γ also stand for the longer waves that the mesh misses, so their shares, and those of the lowest frequencies, depend on the mesh.", "Tunnelling between branches is in the conductivity, and is left out of the shares of the heat and of the medians.", "The grains' walls are taken to scatter every phonon. The values by axis within one grain include tunnelling.", "The heat capacity and the diffusivity too are the vibrations' alone.", "Wavevectors q are in the reciprocal axes of the conventional cell.", "The values leave out spin–orbit coupling.", "The remaining notes are on the crystal's structure and ground state.", "In our tests on oxides of divalent Mn or Ni, the gap in r²SCAN with a U was mostly too narrow, by up to 1.8 eV.", "r²SCAN+U can choose the wrong magnetic order, or give one to a crystal that really has none."], "structure": {"cell": {"a": 5.863, "b": 6.121, "c": 8.557}, "sites": [["Zn", "4e", 0, 0.25, 0.6457], ["Ni", "4c", 0.25, 0.25, 0.25], ["Pt", "4a", 0, 0, 0], ["O", "8h", 0, 0.0196, 0.2359], ["O", "8i", 0.2276, 0.25, 0.0036]], "relaxed_in": "r²SCAN+U (U = 2.4 eV on Ni)", "starting_structure": "a calculated one from the Alexandria database"}, "values": {"conductivity_W_per_m_K": 36, "conductivity_by_axis_W_per_m_K": {"a": 27, "b": 49, "c": 33}, "isotopically_pure_conductivity_W_per_m_K": 37, "conductivity_in_100_nm_grains_W_per_m_K": 13, "conductivity_by_axis_within_one_100_nm_grain_W_per_m_K": {"a": 10, "b": 18, "c": 9.9}, "frequency_below_which_heat_is_carried_in_100_nm_grains_cm-1": {"50%": 89, "90%": 213}, "percent_of_heat_by_the_lowest_three_branches_in_100_nm_grains": 73, "lattice_thermal_diffusivity_mm2_per_s": 13, "isochoric_heat_capacity_MJ_per_m3_K": 2.85, "heat_carriers": {"median_free_path_nm": 230, "median_speed_km_per_s": 2.9, "median_lifetime_ps": 69, "percent_of_heat_capacity_that_carries_half_the_heat": 0.92}, "frequency_below_which_heat_is_carried_cm-1": {"50%": 59, "90%": 122}, "percent_of_heat_by_frequency_cm-1": {"0 to 40": 26, "40 to 60": 24, "60 to 80": 18, "80 to 100": 13, "100 to 120": 8, "120 to 140": 2, "140 to 160": 2, "160 to 180": 1, "180 to 200": 1, "over 200": 4}, "percent_of_heat_by_branch": {"1": 26, "2": 41, "3": 22, "4": 2, "5": 1, "6": 1, "7 to 42": 7}, "modes_that_carry_the_most_heat": [{"branch": 2, "at": "q = (0, 0, 1/5)", "equivalent_wavevectors": 2, "frequency_cm-1": 23, "speed_km_per_s": 3.0, "lifetime_ps": 940, "percent_of_heat": 4.1}, {"branch": 2, "at": "q = (0, 1/7, 0)", "equivalent_wavevectors": 2, "frequency_cm-1": 23, "speed_km_per_s": 3.0, "lifetime_ps": 710, "percent_of_heat": 3.1}, {"branch": 3, "at": "q = (0, 1/7, 0)", "equivalent_wavevectors": 2, "frequency_cm-1": 50, "speed_km_per_s": 6.3, "lifetime_ps": 130, "percent_of_heat": 2.5}, {"branch": 2, "at": "q = (1/9, 1/7, 1/5)", "equivalent_wavevectors": 8, "frequency_cm-1": 39, "speed_km_per_s": 3.1, "lifetime_ps": 180, "percent_of_heat": 2.4}, {"branch": 3, "at": "q = (0, 1/7, 1/5)", "equivalent_wavevectors": 4, "frequency_cm-1": 65, "speed_km_per_s": 5.8, "lifetime_ps": 80, "percent_of_heat": 2.1}, {"branch": 3, "at": "q = (1/9, 1/7, 0)", "equivalent_wavevectors": 4, "frequency_cm-1": 57, "speed_km_per_s": 5.8, "lifetime_ps": 83, "percent_of_heat": 2.1}, {"branch": 2, "at": "q = (1/9, 0, 1/5)", "equivalent_wavevectors": 4, "frequency_cm-1": 28, "speed_km_per_s": 2.8, "lifetime_ps": 350, "percent_of_heat": 2.0}, {"branch": 3, "at": "q = (1/9, 1/7, 1/5)", "equivalent_wavevectors": 8, "frequency_cm-1": 71, "speed_km_per_s": 5.4, "lifetime_ps": 50, "percent_of_heat": 2.0}], "heat_capacity_weighted_anharmonic_linewidth_percent_of_frequency": 0.78, "cubic_forces_at_classical_thermal_displacements_percent_of_harmonic": 15, "four_phonon_percent_of_heat_carrying_phonons_scattering": 5, "tunnelling_percent_of_conductivity": 1}, "ground_state": {"method": "r²SCAN+U", "program": "dft", "energy_above_hull_meV_per_atom": 0, "magnetic_order": "antiferromagnetic"}, "notes_on_the_results": {"notes": ["The conductivity would be 5% higher without four-phonon scattering, and unchanged in the relaxation-time approximation.", "Our own correction for the longest sound waves, which phono3py's mesh samples poorly, gives 14% of the conductivity.", "By the fitted force constants, the lowest optical mode at Γ is 142 cm⁻¹, moving the atoms mostly along a, with 76% of its kinetic energy on Zn and 11% on Ni; and the lowest mode of the waves that double the cell, at q = (1/2, 0, 1/2), is 67 cm⁻¹, with 63% of its kinetic energy on Pt, 16% on O and 13% on Zn. A mode can be low because its atoms are heavy, so these shares needn't show which atom is held most loosely.", "A separate calculation of its harmonic spectrum, by frozen waves, found no imaginary mode at its own wavevectors."]}, "run_times": {"this_property": ["Drawing of randomly displaced supercells: 3 s on 4 vCPUs (AMD EPYC).", "r²SCAN+U single point, 54 runs (spin-polarised): from 37 s (84 atoms, 2×2×2 k-mesh) to 3.4 min (140 atoms, 12 k-points) on 16 vCPUs (AMD EPYC), summing to 74 min.", "PBEsol+U single point (28 atoms, 36 k-points, spin-polarised): 20 s on 4 vCPUs (AMD EPYC).", "PBEsol+U single point, 2 runs (28 atoms, spin-polarised): 23 s (144 k-points) and 24 s (192 k-points) on 16 vCPUs (AMD EPYC).", "PBEsol+U relaxation (28 atoms, 72 k-points, spin-polarised, 5 steps): 21 s on 16 vCPUs (AMD EPYC).", "PBEsol+U single point with band energies, 2 runs (28 atoms, 144 k-points, spin-polarised): 23 s (bands at 15 k-points) and 62 s (bands at 108 k-points) on 16 vCPUs (AMD EPYC).", "PBEsol+U DFPT permittivity and Born charges with their ground state (28 atoms, 72 k-points, further k-points of its own for the field's response, spin-polarised): 2.7 min on 16 vCPUs (AMD EPYC).", "phono3py and FourPhonon, phonon Boltzmann transport with three-phonon scattering and randomly sampled four-phonon processes, after a fit of force constants to given forces (14 atoms, 630 three-phonon q-points): 3.1 min on 16 vCPUs (Intel Xeon).", "Together these used 22 vCPU-hours."]}}